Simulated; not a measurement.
{"property": "core-level binding energies and their shifts (XPS)", "surface": "Si(111), with one CH₃ on each top Si atom", "species": "RuO4 (ruthenium tetroxide), after a reaction on the surface. It is split into HORu (with H from the slab, bonded to the surface's C) and 3 × O (bonded to the surface's Si). Within the adsorbate 3 Ru–O bonds opened. Within the slab 1 C–H bond opened.", "structure_from": "r²SCAN+rVV10 in our DFT code relaxed it, after a search with a learned potential. That search was for the whole adsorbate and met this product on the way, so other products may lie lower, and the barrier to it wasn't calculated. In that functional it lies at -4.45 eV from the clean slab and the free adsorbate.", "series": ["Core levels of the products of the adsorption of RuO4 on Si(111), changing how the surface is ended"], "slab": "The slab was cut from the bulk crystal, with 3 bilayers and an H-capped back. The lowest bilayer and its H are held. Here its cell has 54 Si, 36 H, 9 C, Ru and 4 O in all, on 1.15 nm², which makes 0.87 of the added species per nm².", "definition": "A binding energy is the energy that takes one electron out of that atom's core shell, with the other electrons relaxed and the nuclei held, as in the main line of an X-ray photoelectron spectrum (XPS). It counts from the clean face's vacuum level, with the substrate's own lines held where they are on the clean face, as spectra are aligned in practice. A measured spectrum counts from the sample's Fermi level, and so lies several eV lower, so it's the distances between the lines here, the substrate's included, that compare with one. A shift is this line less the other, so that a positive one is a higher binding energy. Its initial-state part is the change in the depth of the shell's Kohn–Sham level without a hole, and its final-state part is the rest, which is negative where the hole is better screened. Satellites, multiplets and vibrations are left out.", "method": "Plane-wave PAW DFT in VASP 6.6.1, in r²SCAN, HSE06 and PBEsol, all on that one structure, with a cutoff of 450 eV, real-space projectors, Gaussian smearing of 0.05 eV, a shifted 2×2 mesh, and the Coulomb kernel cut off across the vacuum. The PAW files are Si_GW, H, C, Ru and O. Each energy is the difference of two self-consistent total energies, with and without the hole (ΔSCF). The hole is spherical and has no spin, and the rest of the core is frozen. The runs have no spin. The electron leaves the slab. Our own classical correction turns the thin slab, with a hole in every cell, into a thick solid with one hole. It treats the hole as a charge in a layered dielectric (after Komsa and Pasquarello, Phys. Rev. Lett. 110, 095505, 2013), whose permittivity is the slab's own answer to a field in r²SCAN. With a hole the bands' fillings are held, with few or no empty bands, so VASP's warnings of too few bands and of their order are expected. The energy is minimised until a step gains under 3 meV, or for at most 16 steps (twice, if those still gain over 30), in PBEsol from the ground state's orbitals, and then in each other functional from the last one's. That aims at the state which grows out of the ground state, though where the hole pulls an empty level down, electrons can drift into it. HSE06 took one point of that mesh, plus r²SCAN's change from there to the whole mesh. Charges are Bader's, from critic2, and count the hole's own. They're only a rough guide to a shift, since a hole makes its atom's basin swell, and the border between two atoms of one element moves easily. So a species' gain of Bader electrons overstates what the hole draws from the slab, most of all where its atom is bonded to the surface. A bond here is a distance within about 0.4 Å of the sum of two covalent radii.", "scale": "The calculation gives only differences, so each functional is made to match one measured line of each element, which no shift depends on: Ru 3d5/2 at 280 eV from the Fermi level in ruthenium (as given by the X-Ray Data Booklet), with HSE06 made to match r²SCAN on RuCp2 gas instead; O 1s at 539.9 eV in H2O gas (as given by Ozaki et al., 2016); Si 2p3/2 at 107.1 eV in SiH4 gas (our estimate from the 107.3 eV that Ozaki et al., 2016 give for Si 2p, which we take for the doublet's centre); C 1s at 290.84 eV in CH4 gas (as given by Wang and Chong, 2025). ", "known_errors": "Our lab check was on bare and ended faces of Si, Ge, diamond and SiC, small organic molecules on Si and Ge, and bare III–V faces. r²SCAN missed 31 measured shifts between two lines of one element in one sample by 0.12 eV on average, or 25% of their mean size (HSE06 by 0.12 eV and PBEsol by 0.14 eV), and by 0.6 at most, and had the right sign in 24 of the 25 of 0.2 eV or more. It missed 6 distances between lines of unlike elements by 0.17 eV on average, or 0.06% (HSE06 by 0.16 eV and PBEsol by 0.24 eV), and by 0.3 at most. In a change of those from one species or surface to another it missed by 0.23 eV, or 25% of the changes' mean size. That met our own marks. It had no case like this one, with such a species on this sort of substrate, so these values' errors may be larger. A transition metal's own line in a compound is less sure: r²SCAN missed 6 measured shifts of Ti, Cr, Fe and Co between gases by 0.45 eV on average, or 18% (HSE06 by 0.30 eV). The scale of Ru is set in a metallic crystal, and carries over to other materials less well. On such scales r²SCAN's binding energies of gases were off from measurements by -0.1 to +0.1 eV for Sn, -1.2 to -0.3 eV for Ti, -1.1 to -0.3 eV for Cr, +0.3 to +0.4 eV for Fe and +0.2 to +0.9 eV for Co (at most 0.3%), and no other element was tested. A distance between such a line and another element's has that error too, and shifts between like compounds should be surer. On the molecules by which we chose the PAW files, r²SCAN's shifts differed on average from those of all-electron PySCF, whose whole core relaxes, by 0.34 eV for Ru (5%; 3 molecules; 0.07 eV in the final-state part alone), 0.03 eV for O (2%; 8 molecules; 0.05 eV in the final-state part alone), 0.18 eV for Si (7%; 6 molecules; 0.11 eV in the final-state part alone) and 0.05 eV for C (1%; 10 molecules; 0.03 eV in the final-state part alone). In tests on a few insulators and semiconductors, a line moved by 0.03 eV on average and 0.16 at most with the holes twice as far apart, at the same coverage (21 holes, in PBEsol); by 0.03 eV on average and 0.10 at most with a thicker slab (9 holes, in PBEsol); by 0.01 eV on average and 0.08 at most with a finer k-mesh (15 holes, in PBEsol); by 0.03 eV on average and 0.13 at most with a cutoff of 600 eV and exact projectors (9 holes, in r²SCAN). No shift of a surface species from a free molecule was checked against measurements, and such a one also has the error of the face's vacuum level. The lines are for this coverage, and include the field of the species in the other cells. In three PBEsol tests outside metals, a quarter of the coverage moved a line by 0.14 to 0.37 eV, or 14 to 27% of the species' change to the vacuum level. A line also depends on its structure: bonds 0.02 Å shorter moved one molecule's Hf 4f by 0.22 eV.", "substrate": {"about": "Its own lines are of a hole on one atom near the clean slab's middle, which is only 5 Å under its outermost atoms, moved by their initial-state shifts to the mean of that element's atoms there.", "binding_energy_eV": {"Si 2p3/2": {"r²SCAN": 103.05, "HSE06": 103.15, "PBEsol": 103.2}}, "electronic_permittivity_in_the_slab's_middle_in_r²SCAN": 10.7, "change_of_the_vacuum_level_from_the_clean_face's_in_r²SCAN_eV": 0.85}, "lines": [{"line": "Ru 3d5/2", "atom": "Ru1", "which_is": "Ru in HO2Ru, bonded to H and 2 O, and to C of the surface", "atoms_like_it_with_itself": 1, "bond_lengths_ang": {"H": [1.57], "O": [1.67, 2.17], "surface C": [2.03]}, "height_over_the_clean_face's_outermost_heavy_atom_ang": 0.4, "rerun": "So r²SCAN and HSE06 were run again from r²SCAN's own ground state, which stops sooner, with less of that transfer, and those are the values here. Where a transfer is real, the first value may be the better one. PBEsol's correction for the images takes the new dipole too. At first r²SCAN gave 285.01 eV.", "doubt": "Its energy was slow to settle, probably as electrons drifted into a level that the hole pulls down. So every functional's value may include some or all of that transfer, and a measured line may be split, or lie higher. ", "binding_energy_eV": {"r²SCAN": 285.3, "HSE06": 285.49, "PBEsol": 284.9}, "shifts": [{"from": "free RuO4's Ru bonded to 4 O", "eV": {"r²SCAN": -10.36, "HSE06": -10.72, "PBEsol": -9.95}, "initial-state_part_in_r²SCAN_eV": -7.94, "final-state_part_in_r²SCAN_eV": -2.42}], "in_r²SCAN": {"bader_charge_without_and_with_the_hole_e": [1.03, 0.74], "species'_gain_of_bader_electrons_with_the_hole": 0.73, "correction_for_the_hole's_images_already_included_eV": 2.65}}, {"line": "O 1s", "atom": "O2", "which_is": "O, bonded to 2 Si of the surface", "atoms_like_it_with_itself": 2, "bond_lengths_ang": {"surface Si": [1.6, 1.66]}, "height_over_the_clean_face's_outermost_heavy_atom_ang": -2.4, "binding_energy_eV": {"r²SCAN": 534.96, "HSE06": 534.9, "PBEsol": 535.01}, "shifts": [{"from": "free RuO4's O bonded to Ru", "eV": {"r²SCAN": -4.35, "HSE06": -4.48, "PBEsol": -4.41}, "initial-state_part_in_r²SCAN_eV": -3.4, "final-state_part_in_r²SCAN_eV": -0.95}], "in_r²SCAN": {"bader_charge_without_and_with_the_hole_e": [-1.65, -0.97], "species'_gain_of_bader_electrons_with_the_hole": 0.28, "range_of_the_like_atoms'_initial-state_shifts_from_this_one_eV": [0.0, 0.09], "correction_for_the_hole's_images_already_included_eV": 2.47}}, {"line": "O 1s", "atom": "O3", "which_is": "O in HO2Ru, bonded to Ru, and to 2 Si of the surface", "atoms_like_it_with_itself": 1, "bond_lengths_ang": {"Ru": [2.17], "surface Si": [1.68, 1.7]}, "height_over_the_clean_face's_outermost_heavy_atom_ang": -1.6, "binding_energy_eV": {"r²SCAN": 535.84, "HSE06": 535.81, "PBEsol": 535.88}, "shifts": [{"from": "free RuO4's O bonded to Ru", "eV": {"r²SCAN": -3.48, "HSE06": -3.58, "PBEsol": -3.53}, "initial-state_part_in_r²SCAN_eV": -2.24, "final-state_part_in_r²SCAN_eV": -1.24}], "in_r²SCAN": {"bader_charge_without_and_with_the_hole_e": [-1.58, -0.98], "species'_gain_of_bader_electrons_with_the_hole": 0.33, "correction_for_the_hole's_images_already_included_eV": 2.53}}, {"line": "O 1s", "atom": "O4", "which_is": "O in HO2Ru, bonded to Ru", "atoms_like_it_with_itself": 1, "bond_lengths_ang": {"Ru": [1.67]}, "height_over_the_clean_face's_outermost_heavy_atom_ang": 1.8, "doubt": "Its energy was slow to settle, probably as electrons drifted into a level that the hole pulls down. So every functional's value may include some or all of that transfer, and a measured line may be split, or lie higher. ", "binding_energy_eV": {"r²SCAN": 533.67, "HSE06": 533.59, "PBEsol": 533.94}, "shifts": [{"from": "free RuO4's O bonded to Ru", "eV": {"r²SCAN": -5.65, "HSE06": -5.79, "PBEsol": -5.48}, "initial-state_part_in_r²SCAN_eV": -3.19, "final-state_part_in_r²SCAN_eV": -2.46}], "in_r²SCAN": {"bader_charge_without_and_with_the_hole_e": [-0.7, -0.47], "species'_gain_of_bader_electrons_with_the_hole": 0.6, "correction_for_the_hole's_images_already_included_eV": 2.65}}, {"line": "Si 2p3/2", "atom": "Si5", "which_is": "surface Si bonded to Si, and to 3 O of the species", "atoms_like_it_with_itself": 1, "bond_lengths_ang": {"Si": [2.34], "species O": [1.6, 1.61, 1.68]}, "height_over_the_clean_face's_outermost_heavy_atom_ang": -2.8, "binding_energy_eV": {"r²SCAN": 105.15, "HSE06": 105.21, "PBEsol": 105.02}, "shifts": [{"from": "the substrate's own line", "eV": {"r²SCAN": 2.1, "HSE06": 2.07, "PBEsol": 1.82}, "initial-state_part_in_r²SCAN_eV": 1.13, "final-state_part_in_r²SCAN_eV": 0.97}], "in_r²SCAN": {"bader_charge_without_and_with_the_hole_e": [2.12, 2.05], "correction_for_the_hole's_images_already_included_eV": 2.46}}, {"line": "C 1s", "atom": "C6", "which_is": "surface C bonded to 2 H and Si, and to Ru of the species", "atoms_like_it_with_itself": 1, "bond_lengths_ang": {"H": [1.09, 1.1], "Si": [1.86], "species Ru": [2.03]}, "height_over_the_clean_face's_outermost_heavy_atom_ang": 0.1, "binding_energy_eV": {"r²SCAN": 287.08, "HSE06": 287.08, "PBEsol": 287.25}, "in_r²SCAN": {"bader_charge_without_and_with_the_hole_e": [-0.95, -1.43], "correction_for_the_hole's_images_already_included_eV": 2.7}}, {"line": "Si 2p3/2", "atom": "Si7", "which_is": "surface Si bonded to C and 2 Si, and to O of the species", "atoms_like_it_with_itself": 2, "bond_lengths_ang": {"C": [1.87], "Si": [2.3, 2.33], "species O": [1.66]}, "height_over_the_clean_face's_outermost_heavy_atom_ang": -1.8, "binding_energy_eV": {"r²SCAN": 103.78, "HSE06": 103.83, "PBEsol": 103.82}, "shifts": [{"from": "the substrate's own line", "eV": {"r²SCAN": 0.73, "HSE06": 0.68, "PBEsol": 0.62}, "initial-state_part_in_r²SCAN_eV": 0.17, "final-state_part_in_r²SCAN_eV": 0.56}], "in_r²SCAN": {"bader_charge_without_and_with_the_hole_e": [1.45, 0.43], "range_of_the_like_atoms'_initial-state_shifts_from_this_one_eV": [0.0, 0.05], "correction_for_the_hole's_images_already_included_eV": 2.49}}, {"line": "Si 2p3/2", "atom": "Si8", "which_is": "surface Si bonded to C and 2 Si, and to O of the species", "atoms_like_it_with_itself": 1, "bond_lengths_ang": {"C": [1.88], "Si": [2.32, 2.34], "species O": [1.7]}, "height_over_the_clean_face's_outermost_heavy_atom_ang": -1.6, "binding_energy_eV": {"r²SCAN": 104.16, "HSE06": 104.23, "PBEsol": 104.17}, "shifts": [{"from": "the substrate's own line", "eV": {"r²SCAN": 1.11, "HSE06": 1.08, "PBEsol": 0.97}, "initial-state_part_in_r²SCAN_eV": 0.59, "final-state_part_in_r²SCAN_eV": 0.52}], "in_r²SCAN": {"bader_charge_without_and_with_the_hole_e": [1.19, 0.35], "correction_for_the_hole's_images_already_included_eV": 2.51}}], "agreement_of_the_functionals": {"shifts_whose_sign_they_agree_on": 7, "shifts_whose_sign_they_disagree_on": 0, "their_mean_span": "0.26 eV, or 7% of the shifts' mean size"}, "clean_face's_top_atoms'_binding_energies_in_r²SCAN_eV": ["C bonded to 3 H and Si, 0.0 Å deep: 288.08", "Si bonded to C and 3 Si, 1.9 Å deep: 103.33", "Si bonded to 4 Si, 2.7 Å deep: 102.95"], "structure": {"about": "In Å, with z along the outward normal. The atoms with lines are numbered, and the rest of the species and the slab's nearest atoms follow.", "cell_ang": [[11.531, 0.0, 0.0], [-5.766, 9.986, 0.0], [0.0, 0.0, 23.0]], "atoms": ["Ru1 0.00 0.00 0.00", "O2 -1.45 -2.11 -2.80", "O3 0.46 -0.68 -2.00", "O4 -0.50 -0.76 1.40", "Si5 -0.73 -0.73 -3.18", "C6 -0.93 1.78 -0.34", "Si7 -3.00 -2.24 -2.22", "Si8 1.64 -1.92 -2.05", "H 1.41 0.67 0.01", "O -1.70 0.44 -2.67", "H -0.46 2.61 0.19", "H -1.96 1.65 0.01", "Si -1.04 1.90 -2.19", "C -2.93 -2.05 -0.36", "C 1.84 -2.28 -0.22", "H 2.65 2.17 0.11", "H 2.02 -1.35 0.33", "H 3.64 0.73 0.06", "Si -2.93 -4.35 -3.14", "Si 3.31 -0.71 -3.10", "Si -4.49 -0.69 -3.14", "Si -0.62 -0.69 -5.52", "Si 1.01 -3.90 -3.11", "C 3.47 1.69 -0.42", "H -2.37 3.74 -0.26", "H -2.60 -1.04 -0.11", "H 0.93 -2.73 0.17", "H -2.21 -2.74 0.08", "H 2.67 -2.94 0.00", "H -3.89 -2.21 0.13", "Si -2.85 2.91 -3.19", "Si 3.13 1.51 -2.29", "H -3.75 0.82 -0.13", "H 0.06 4.69 0.03"]}, "run_times": ["the ground state of a slab in VASP, in PBEsol and then r²SCAN, with its answer to a field (104 atoms): 616 s on 16 vCPUs (AMD EPYC).", "the ground state of a slab in VASP, in PBEsol and then r²SCAN and then HSE06 (104 atoms): 759 s on 16 vCPUs (AMD EPYC).", "a core hole of a slab in VASP, in PBEsol and then r²SCAN, 8 runs (104 atoms): 293 to 625 s each on 16 vCPUs (AMD EPYC, Intel Xeon).", "a core hole of a slab in VASP, in PBEsol and then r²SCAN and then HSE06, 8 runs (104 atoms): 406 to 799 s each on 16 vCPUs (AMD EPYC, Intel Xeon).", "a core hole of a slab in VASP, in r²SCAN (104 atoms): 425 s on 16 vCPUs (AMD EPYC).", "a core hole of a slab in VASP, in r²SCAN and then HSE06 (104 atoms): 737 s on 16 vCPUs (AMD EPYC)."]}